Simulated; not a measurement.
{"formula": "Nb4N3", "space_group": "I4/mmm", "property": "Bader charges", "method": {"name": "r²SCAN, with Bader's analysis of the density", "program": "our DFT code", "known_error": "In our tests on over 100 crystals, our DFT code's and VASP's mean charges of an element differed by 0.01 e in the median, and by about 0.3 e at most, in perchlorates, where our DFT code's match a calculation with all the electrons."}, "notes": ["Sites are numbered by element in the order of the structure's list, and are given only where an element's atoms differ by 0.05 e or more.", "A Bader charge is not an oxidation state: in a salt it's usually smaller, and in an alloy it also counts how the atoms share the space.", "Our own script averages the atoms' charges, and gives any maximum of the density on a bond between two like atoms of a non-metal or metalloid to those atoms.", "Electrons between the atoms, as in an electride, count as an atom's unless the density has a maximum there."], "structure": {"cell": {"a": 4.394, "c": 8.622}, "sites": [["Nb", "4c", 0, 0.5, 0], ["Nb", "4e", 0, 0, 0.2596], ["N", "2a", 0, 0, 0], ["N", "4d", 0, 0.5, 0.25]], "relaxed_in": "r²SCAN", "starting_structure": "a calculated one from the Materials Project"}, "values": {"mean_charges_e": {"Nb": 1.36, "N": -1.81}, "charges_of_unlike_sites_e": {"Nb1": 1.21, "Nb2": 1.51, "N1": -1.77, "N2": -1.83}, "mean_basin_volumes_Å3": {"Nb": 13.1, "N": 10.3}}, "ground_state": {"method": "r²SCAN", "program": "our DFT code", "energy_above_hull_meV_per_atom": 80, "magnetic_order": "none"}, "run_times": {"this_property": ["Our DFT code, r²SCAN single point with Bader charges (7 atoms, 1,024 k-points): 10 s on 4 vCPUs (Intel Xeon)."]}}